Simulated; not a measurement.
{"formula": "AgBi2S4", "space_group": "Fd-3m", "property": "optical response and colour of a metal", "method": {"name": "r²SCAN+rVV10", "program": "dft", "known_error": "In our tests on 21 metals, its reflectance near 633 nm missed the measured one by 4 percentage points in the median, but by 19 to 28 in copper, TiN and AuAl₂, and in an earlier test by 38 in VN."}, "notes": ["The spectrum is that of independent particles, without local fields or spin–orbit coupling. The free electrons' damping isn't calculated, but taken as 0.1 eV. The transitions between bands are smeared by 0.1 eV, and their lifetimes, which would smooth peaks and dips, are left out.", "A reflectance is a flat surface's at normal incidence, and the colour is that of its mirror reflection in daylight. They and ε are means over polarisations. The film is free-standing and has that mean ε, and the sunlight is AM1.5G. The sphere is far smaller than the wavelength, and a value for a range is a mean over photon energy.", "The lowest plasmon is taken as the first energy at which ε₁ rises through zero with an ε₂ under 2, or under 5 if that zero is sharp. The strongest peak of energy loss can lie far higher."], "values": {"unscreened_plasma_energy_of_free_electrons_eV": 1.53, "lowest_plasmon_eV": 6.74, "interband_onset_eV": null, "reflectance_percent": {"450 nm": 37, "550 nm": 33, "633 nm": 31, "650 nm": 30}, "permittivity_at_633_nm": {"ε1": 12, "ε2": 3.1}, "interband_ε2": {"0.5 eV": 13, "0.75 eV": 4.8, "1 eV": 3.3, "1.25 eV": 2.7, "1.5 eV": 3.7, "2 eV": 3.4, "3 eV": 10, "5 eV": 11}, "colour_CIELAB": {"L*": 64, "a*": 1, "b*": -4, "C*": 5}, "sunlight_absorbed_by_an_opaque_piece_percent": 69, "daylight_through_a_10_nm_film_percent": 50, "absorption_of_a_small_sphere_in_water_um2_per_um3": {"400 to 700 nm": 5.5, "700 to 1350 nm": 3.2}, "mean_interband_ε2_from_800_to_2500_nm": 4.5}, "structure": {"origin_choice": 2, "cell": {"a": 11.255}, "sites": [["Ag", "8a", 0.125, 0.125, 0.125], ["Bi", "16d", 0.5, 0.5, 0.5], ["S", "32e", 0.252, 0.252, 0.252]], "relaxed_in": "r²SCAN+rVV10", "starting_structure": "a calculated one from the Alexandria database"}, "ground_state": {"method": "r²SCAN+rVV10", "program": "dft", "energy_above_hull_meV_per_atom": 101, "magnetic_order": "none"}, "notes_on_the_results": {"notes": ["The mean ε₁ first rises through zero at 0.75 eV, but with an ε₂ of 5.3 that is too damped to count as a plasmon. The lowest zero that is sharp, or has little loss, is the plasmon at 6.74 eV.", "Up to 8 eV, the mean ε₂ of the transitions between bands has local peaks of 3.6 at 1.5 eV and 17 at 4.4 eV. It is already over 1 at 0.3 eV, the lowest energy that is looked at, so no onset is given. A clear window, in which it stays under 1 just above the plasmon, is looked for only where the plasmon lies under 5 eV.", "Between 0.5 and 5 eV, a small sphere of it in water absorbs with its most prominent peak at 0.73 eV, where its cross-section for each volume is 11 μm² per μm³ and ε is −0.56 + 5.9i. By 5 eV that cross-section has risen further, to 48. The sphere's plasmon needs ε₁ near −3.5 and a small ε₂."]}, "run_times": {"this_property": ["r²SCAN+rVV10 single point with independent-particle optics (14 atoms, 6×6×6 k-mesh, 173 bands, k·p interpolation between the k-points): 49 s on 4 vCPUs (AMD EPYC)."]}}